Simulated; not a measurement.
{"formula": "Mg5CrSe6", "space_group": "C2/m", "property": "magnetic ordering temperature, exchange couplings and magnons", "method": {"name": "r²SCAN fit to collinear orders' energies, with a classical Monte Carlo", "program": "The DFT code and UppASD 6.0.2", "known_error": "On insulators in our tests, it came within a quarter of the measured ordering temperature for 8 of 17, and was mostly too high."}, "notes": ["These values belong to the calculated collinear order, which may well not be the real one, and another order would have others.", "The couplings are from the energies of collinear orders, with the relaxed crystal held. 10 runs were made, in cells of up to 24 atoms. The k-meshes have 45 to 48 points.", "The model leaves out anisotropy, which can hold a collinear order against a small gain.", "The Curie–Weiss temperature is much rougher than an ordering temperature, and can have the wrong sign where couplings compete.", "A coupling's neighbours are the number of such pairs that an atom of its first site has, on average.", "With the same couplings, quantum spins S would have mean-field and Curie–Weiss temperatures (S + 1)/S times as large as these classical ones.", "For Cr, Mn, Fe and Ni, r²SCAN's couplings are about 1.2 to 2.2 times too strong (judging by Alaei et al., arXiv:2504.15764). Classical spins order too low, which partly hides that in the temperature.", "The remaining notes are on the crystal's structure and ground state.", "r²SCAN can choose the wrong magnetic order, or give one to a crystal that really has none.", "r²SCAN puts the magnetic metals Cr, Fe and Co too low in energy beside many of their compounds, so this crystal's energy above the hull may be too high."], "caution": "Some of these results are doubtful; see the notes after them.", "structure": {"cell": {"a": 6.655, "b": 11.627, "c": 6.652, "beta": 108.62}, "sites": [["Mg", "2a", 0, 0, 0], ["Mg", "4g", 0, 0.3332, 0], ["Mg", "4h", 0, 0.1682, 0.5], ["Cr", "2d", 0, 0.5, 0.5], ["Se", "4i", 0.2593, 0, 0.741], ["Se", "8j", 0.2543, 0.3341, 0.7522]], "relaxed_in": "r²SCAN", "starting_structure": "a calculated one from the Alexandria database"}, "values": {"neel_temperature_K": null, "mean_field_temperature_K": null, "curie_weiss_temperature_K": -0.097, "model_keeps_the_order": false, "magnon_bandwidth_meV": null, "mean_spins_with_what_they_induce_μB": {"Cr": 4.0}, "chief_couplings": [{"pair": "Cr–Cr", "distance_Å": 6.65, "neighbours": 2, "spins": "parallel", "J_meV": 0.68}, {"pair": "Cr–Cr", "distance_Å": 6.65, "neighbours": 2, "spins": "opposed", "J_meV": 0.62}, {"pair": "Cr–Cr", "distance_Å": 6.7, "neighbours": 4, "spins": "opposed", "J_meV": 0.2}, {"pair": "Cr–Cr", "distance_Å": 7.76, "neighbours": 2, "spins": "opposed", "J_meV": -1.96}, {"pair": "Cr–Cr", "distance_Å": 8.66, "neighbours": 4, "spins": "parallel", "J_meV": 0.12}]}, "ground_state": {"method": "r²SCAN", "program": "dft", "energy_above_hull_meV_per_atom": 45, "magnetic_order": "antiferromagnetic"}, "notes_on_the_results": {"notes": ["They are fitted to E = −Σ J e·e over pairs of unit vectors, so a positive J favours parallel spins. There are 5 couplings, out to 8.7 Å, which take in those of longer bonds. They have as many terms as there are energies, so nothing tests the fit. One of the orders lies 0.32 meV per spin below the calculated order.", "All of one atom's couplings add up to: Cr +3.73 meV. In such a sum each counts as positive where it favours this order. In the model, parallel spins lie 1.9 meV per spin above this order, with the structure held.", "Cooled in UppASD, the model ends in a spiral or canted state, 0.41 meV per spin below this order. That gain is 18.0% of the cooled state's energy. In that state the Cr–Cr pairs at 6.65 Å that are opposed in this order have a mean cosine of +0.05, and the Cr–Cr pairs at 6.70 Å that are opposed in this order have a mean cosine of +0.84.", "In a classical Monte Carlo (UppASD) the cooled state orders at 6.5 K, against 18 K in mean field. Since that state isn't the collinear order that was calculated, neither of its temperatures is given as a value.", "The remaining notes are on the crystal's structure and ground state.", "Without a U, the gap in r²SCAN of a compound with moments on an open d shell can be several times too narrow."]}, "run_times": {"this_property": ["r²SCAN single point, 10 runs (24 atoms, spin-polarised): from 12 s to 23 s (both of those: 48 k-points) on 16 vCPUs (AMD EPYC), summing to 3.1 min.", "UppASD, classical Heisenberg Monte Carlo temperature scan with the model's ground state (2 spins and 14 couplings per cell, supercells of some thousands of spins): 29 s on 16 vCPUs (AMD EPYC).", "Together these used 57 vCPU-minutes."]}}